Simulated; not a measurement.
{"formula": "PtSeCl", "space_group": "P4_2/mmc", "property": "orbital make-up of the electronic states", "method": {"name": "r²SCAN, with Löwdin's projections of the states", "program": "our DFT code", "known_error": "In our tests on 61 crystals, our DFT code and VASP agreed within 0.05 eV on a centre and 1 point on a share nine times in ten, but another choice of orbitals often changes a share by 10 to 60% of itself, and typically moves a centre by 0.1 eV, or by 0.3 for an early metal's d and 0.7 for a metal's p."}, "notes": ["Our DFT code projects the states on free atoms' orbitals, made orthogonal by Löwdin's method, and our own script averages over energy, so counts and shares are approximate.", "A shell's centre is the mean energy of the middle 80% of its filled states, over all its element's atoms, and its marks are the means around their 10% and 90% points. Its count includes its share of the bonds, so a formally empty shell has one too.", "Energies are from the Fermi level, and states are counted down to −12 eV, or −17 for Se 4p and Cl 3p. A shell may have gaps between its marks, so its centre is a mean and needn't be a level. Weight in a distant band can pull a mark far out, and the centre too.", "Densities of states are of both spins, and are converged to about 5%, except beside narrow peaks and in dips. Those at the Fermi level are averaged over about 0.1 eV, so beside a steep edge they take in its tail.", "The rest of the states lies in shells that aren't named, such as most elements' outer s, or in no orbital, as between the atoms. Most metals' empty p shells aren't projected on, so their neighbours' counts and shares take in part of that weight.", "These states are calculated without spin–orbit coupling, which would split Pt 5d and Se 4p."], "values": {"filled_shells": {"Pt 5d": {"electrons_per_atom": 8.5, "centre_eV": -4.07, "lower_mark_eV": -6.6, "upper_mark_eV": -2.1}, "Se 4p": {"electrons_per_atom": 4.1, "centre_eV": -4.67, "lower_mark_eV": -7.0, "upper_mark_eV": -1.7}, "Cl 3p": {"electrons_per_atom": 5.4, "centre_eV": -4.53, "lower_mark_eV": -6.8, "upper_mark_eV": -2.4}}, "states_at_the_fermi_level_per_eV_per_atom": 0.2, "mean_states_per_eV_per_atom_in_ranges_from_the_fermi_level": {"−1.5 to 0 eV": 0.18, "−0.3 to 0 eV": 0.18, "0 to 0.3 eV": 0.25, "0 to 1.5 eV": 0.65}, "shares_at_the_fermi_level_percent": {"Se 4p": 45, "Pt 5d": 40, "Cl 3p": 9, "the rest": 7}, "states_at_the_fermi_level_per_eV_per_atom_of_its_element": {"Pt 5d": 0.23, "Se 4p": 0.26, "Cl 3p": 0.051}}, "structure": {"cell": {"a": 7.193, "c": 5.448}, "sites": [["Pt", "4j", 0.2508, 0, 0], ["Se", "4l", 0.2253, 0, 0.5], ["Cl", "4k", 0.2278, 0.5, 0.5]], "relaxed_in": "r²SCAN", "starting_structure": "a calculated one, made by putting other elements into a structure from the Materials Project or the Crystallography Open Database and relaxing it with the learned potential PET-OMat"}, "ground_state": {"method": "r²SCAN", "program": "our DFT code", "energy_above_hull_meV_per_atom": 0, "magnetic_order": "none"}, "notes_on_the_results": {"notes": ["Within 1.5 eV of the Fermi level the density of states, per eV and atom and averaged over about 0.1 eV, is highest (0.98) at +1.20 eV. It stays above half of that from +0.43 to +1.48 eV. Within 1.5 eV of the Fermi level it is lowest (0.15) at −0.45 eV."]}, "run_times": {"this_property": ["Our DFT code, r²SCAN single point with density of states (12 atoms, 175 k-points, 972-point k-mesh for the density of states): 20 s on 16 vCPUs (Intel Xeon)."]}}